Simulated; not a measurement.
{"material": "amorphous Ti₅₁W₂₂Si₁₅Nb₁₂ oxide", "nominal_atomic_percent": {"Nb": 3.66, "O": 69.51, "Si": 4.57, "Ti": 15.55, "W": 6.71}, "how_its_cells_were_made": "The learned potential PET-MAD-S 1.6 cooled 6 melts of about 100 atoms (starting temperature 3100 to 3500 K) at 68 to 76 K/ps, with its pressure corrected to DFT's, to 45% of their starting temperature, and then to 300 K in a few ps. VASP, in r²SCAN+rVV10 without spin, then relaxed each glass's atoms and volume at 0 K. Springs kept the hot anions from pairing. So fast a quench leaves more disorder than a real glass has, and the composition may really crystallise or unmix.", "cell": "Number 2 of 6. One cell's values scatter about the glass's.", "atoms_in_the_cell": {"Nb": 4, "O": 68, "Si": 5, "Ti": 15, "W": 6}, "structure": {"method": "A learned potential's quench, last relaxed in r²SCAN+rVV10 by our DFT code.", "cubic_cell_side_angstrom": 11.067, "positions_angstrom": {"Nb": [[8.26, 5.68, 8.72], [10.54, 4.37, 6.8], [7.19, 9.97, 6.29], [2.63, 3.72, 9.97]], "O": [[8.11, 4.45, 10.08], [2.81, 6.45, 1.6], [1.68, 2.23, 9.06], [4.0, 4.74, 0.0], [11.0, 9.58, 9.76], [8.31, 4.65, 7.1], [5.98, 9.8, 1.65], [8.04, 8.42, 2.69], [1.52, 3.09, 0.61], [1.29, 3.97, 6.62], [3.28, 7.68, 3.98], [8.85, 7.22, 7.36], [0.47, 6.88, 3.29], [4.54, 4.75, 2.87], [6.93, 3.35, 3.68], [3.83, 2.34, 10.59], [10.89, 6.13, 5.9], [3.48, 0.33, 8.83], [0.38, 4.41, 2.94], [2.67, 8.69, 8.27], [6.38, 1.24, 2.07], [8.64, 0.24, 3.12], [10.5, 0.53, 5.57], [8.88, 5.29, 2.45], [10.34, 5.04, 8.54], [10.23, 9.79, 1.72], [0.01, 9.44, 4.19], [4.94, 9.81, 6.69], [7.39, 8.51, 10.73], [1.48, 5.23, 10.1], [9.0, 2.6, 1.21], [2.98, 2.0, 6.79], [11.03, 1.58, 2.61], [6.6, 4.69, 1.03], [6.56, 0.1, 5.03], [9.97, 2.53, 7.12], [1.9, 0.46, 4.41], [7.18, 9.19, 8.06], [3.47, 0.72, 1.7], [6.69, 6.73, 8.91], [1.32, 0.0, 7.39], [6.51, 5.46, 4.86], [11.01, 0.51, 0.3], [0.54, 7.25, 8.7], [2.42, 9.37, 5.67], [6.07, 8.33, 5.08], [5.51, 0.29, 10.76], [3.34, 4.17, 8.25], [2.22, 10.39, 10.88], [5.27, 7.13, 0.46], [0.44, 7.67, 0.32], [2.52, 2.68, 3.31], [11.02, 9.04, 6.69], [8.9, 6.86, 4.53], [5.09, 8.82, 9.48], [8.31, 2.03, 5.18], [9.65, 4.2, 4.96], [8.34, 0.25, 7.04], [6.08, 3.31, 6.1], [4.22, 10.36, 3.93], [1.71, 9.16, 1.94], [3.66, 4.29, 5.55], [8.08, 0.11, 0.47], [8.63, 9.25, 5.26], [10.29, 5.03, 0.33], [4.91, 2.01, 4.11], [6.07, 6.84, 2.63], [9.29, 6.87, 9.91]], "Si": [[2.88, 3.64, 6.78], [6.53, 0.11, 0.94], [2.29, 1.15, 8.01], [6.63, 8.31, 9.3], [9.29, 1.33, 6.27]], "Ti": [[10.08, 5.54, 3.77], [9.48, 0.82, 1.41], [7.03, 7.06, 4.15], [4.2, 9.04, 5.03], [3.53, 0.98, 3.45], [6.67, 8.21, 1.32], [0.87, 8.92, 8.27], [4.1, 9.7, 8.3], [6.9, 1.51, 3.8], [8.6, 4.31, 0.87], [9.83, 7.64, 6.06], [7.59, 3.89, 5.49], [9.27, 9.61, 3.34], [5.1, 3.91, 4.47], [3.75, 0.64, 10.94]], "W": [[0.91, 10.43, 5.42], [0.59, 9.87, 0.36], [5.05, 5.5, 1.25], [11.01, 6.32, 10.29], [1.08, 2.92, 2.32], [2.02, 7.55, 2.7]]}}, "density": {"method": "The volume that VASP's r²SCAN+rVV10 gave after the learned potential's quench.", "known_error": "It was 4% from the measured density (root mean square) in 45 oxide glasses and dense films.", "g_per_cm3": 4.19}, "thermal_conductivity": {"method": "Calculated by the harmonic theory of Allen and Feldman, in r²SCAN+rVV10 without spin, by our plane-wave PAW DFT code. That relaxed the cell's atoms again at its volume, to 0.003 eV/Å, and found its force constants by perturbation theory, at 500 eV and Γ. They were interpolated to 4×4×4 wavevectors, with the long-ranged forces of the Born charges. A mode's diffusivity sums its couplings to the others by the heat flux, and we gave that sum's delta function a Gaussian's standard deviation of 1.2 meV, which is four spacings of the lower half of the modes. The modes have Bose–Einstein statistics, and the structure is frozen at every temperature. Anharmonicity, the long free paths of sound waves, any electrons' heat and a film's interfaces are left out.", "known_error": "It usually reads low, and it failed its check on films. For about 55 bulk oxide glasses at room temperature, it gave a median 0.8 of the measured value, and 0.65 to 1.1 for eight in ten. About a quarter of those were measured as diffusivities, which we multiplied by our own heat capacities. For 19 oxide and nitride films the median was 0.8 too, but that range was 0.5 to 1.6, and it predicted the changes between one laboratory's films no better than assuming none. In–Zn and In–Ga–Zn oxides read 0.45 to 0.75, and no oxide of Hf or Zr could be checked. Other temperatures are nearly unchecked, and the cold values can be much lower still, as Si₃N₄'s was at 100 K.", "at_300_k_w_per_m_k": 0.8, "along_x_y_and_z_at_300_k_w_per_m_k": [0.8, 0.819, 0.782], "by_temperature_w_per_m_k": {"100 K": 0.396, "150 K": 0.55, "200 K": 0.659, "250 K": 0.739, "300 K": 0.8, "400 K": 0.882, "500 K": 0.932, "600 K": 0.963}}, "dielectric_response": {"method": "Perturbation theory in r²SCAN+rVV10 by our DFT code, on a shifted 2×2×2 mesh, with the ions' part from the harmonic modes at Γ. One soft mode can dominate that part in a cell.", "known_error": "These weren't themselves checked against measurements. In 356 oxide cells both constants were a median 2% above those of a method in VASP, whose static constant erred by about 25% against measured oxides. That one was 1.6 to 1.8 times too high for five of nine films with much La or Zr, and only 0.4 to 0.6 of the four highest measured constants, those of Nb₂O₅, SrTa₂O₆, LaLuO₃ and a bismuth borate.", "electronic_dielectric_constant": 4.2, "static_dielectric_constant": 17.2, "mean_born_charges_e": {"Nb": 6.4, "O": -2.35, "Si": 4.2, "Ti": 5.07, "W": 6.14}}, "run_times": ["r²SCAN+rVV10 relaxation, perturbation theory with a field and Allen–Feldman sums in our DFT code (98 atoms): 551 s on 16 vCPUs (AMD EPYC)."]}